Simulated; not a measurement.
{"formula": "K2TlCu2Cl7", "space_group": "I4/mmm", "property": "band gap", "method": {"name": "HSE06, without phonons or spin–orbit coupling, but for the values that name the coupling", "program": "dft", "known_error": "In our tests HSE06 closed several narrow gaps, of up to 0.3 eV, and an optical one of 0.75 eV. A zero can also be false where the real crystal has a lower symmetry."}, "notes": ["The calculation keeps the crystal's symmetry, so it could miss a gap that needs orbitals or charges to order, or atoms to pair.", "The remaining notes are on the crystal's structure and ground state.", "r²SCAN binds monovalent Cu in halides too weakly against divalent Cu and the metal, by 0.3 to 0.5 eV for each Cu atom in our tests against measurement. So it makes the real CuCl, CuBr and CuI unstable, and halides with less Cu too stable."], "caution": "The crystal's structure or ground state is in some doubt; see the notes after the results.", "structure": {"cell": {"a": 4.775, "c": 24.739}, "sites": [["K", "4e", 0, 0, 0.1812], ["Tl", "2a", 0, 0, 0], ["Cu", "4e", 0, 0, 0.4027], ["Cl", "2b", 0, 0, 0.5], ["Cl", "4e", 0, 0, 0.306], ["Cl", "8g", 0, 0.5, 0.0948]], "relaxed_in": "r²SCAN+rVV10", "starting_structure": "a calculated one from the Alexandria database"}, "values": {"band_gap_eV": 0.0, "band_gap_with_spin_orbit_eV": 0.0}, "ground_state": {"method": "r²SCAN+rVV10", "program": "dft", "energy_above_hull_meV_per_atom": 15, "band_gap_eV": 0.0, "band_gap_with_spin_orbit_eV": 0.0, "magnetic_order": "none"}, "notes_on_the_results": {"notes": ["When HSE06 is made self-consistent with spin–orbit coupling, there is still no gap.", "The remaining notes are on the crystal's structure and ground state.", "In our runs, under 1% of the halogen-rich crystals that began from a measured structure were metals without moments. So the real crystal may distort, split its valences or take moments, and have a gap, though HSE06 seldom opened one in such a metal's own structure."]}, "run_times": {"this_property": ["HSE06 single point with band energies (12 atoms, 64 k-points, bands at 4 k-points): 18 s on 16 vCPUs (AMD EPYC).", "HSE06 single point (12 atoms, 64 k-points): 39 s on 16 vCPUs (Intel Xeon).", "r²SCAN+SOC single point with band energies (12 atoms, 100 k-points, with a search for the band edges over many further k-points): 18 s on 16 vCPUs (Intel Xeon).", "HSE06+SOC single point with band energies (12 atoms, 64 k-points, bands at 3 k-points): 3.6 min on 32 vCPUs (Intel Xeon).", "r²SCAN single point, 2 runs (12 atoms): 7 s (49 k-points) and 17 s (324 k-points) on 4 vCPUs (Intel Xeon).", "r²SCAN single point with band energies (12 atoms, 243 k-points, bands at 87 k-points): 14 s on 16 vCPUs (Intel Xeon).", "Together these used 2.4 vCPU-hours."]}}